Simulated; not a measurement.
{"formula": "Ag2AlSbS4", "space_group": "P1", "property": "Pockels effect", "method": {"name": "r²SCAN perturbation theory for χ⁽²⁾, the Raman tensors, the Born charges and the vibrations at Γ, in a clamped cell at 0 K and at low optical frequency", "program": "The DFT code, with our own scripts for combining those by Veithen, Gonze and Ghosez's formula", "known_error": "In our tests on three crystals whose gaps in r²SCAN are under 1.5 eV, CdSe's r was 0.9 times the measured one, GaAs's 1.4 times, and CuCl's had the wrong sign."}, "notes": ["r is in Voigt's notation, with x along a and y in the plane of a and b. Symmetry gives the entries that aren't listed, and all change sign in the inverted crystal.", "Each largest value is over all polarisations of the light and directions of the field. The field's sense, which isn't given, is the one that makes r positive, and its parts' signs follow that.", "A field E changes the refractive index n by −n³rE/2.", "The electrons' and the ions' parts are given for the six largest entries only.", "The values leave out spin–orbit coupling.", "The remaining notes are on the crystal's structure and ground state.", "r²SCAN puts Cu's and Ag's filled d levels too high, so such a compound's gap is typically 0.6 to 1.1 eV too narrow, and can close."], "caution": "The crystal's structure or ground state is in some doubt; see the notes after the results.", "values": {"largest_r_pm_per_V": 14.8, "largest_n3r_pm_per_V": 336, "largest_n3r_over_the_permittivity_along_the_field_pm_per_V": 18.8, "of_the_largest_r": {"light_polarised": "at θ = 56° from z and φ = 47° from x", "field": "at θ = 47° from z and φ = 72° from x", "electrons_part_pm_per_V": 2.91, "ions_part_pm_per_V": 11.9, "clamped_permittivity_along_the_field": 22.4, "vibrations_that_give_most": [{"frequency_cm-1": 129, "part_pm_per_V": 5.73, "kinetic_energy": "51% on S, 28% on Sb and 15% on Al"}, {"frequency_cm-1": 149, "part_pm_per_V": 1.49, "kinetic_energy": "52% on S, 26% on Sb and 14% on Ag"}]}, "of_the_largest_n3r_over_the_permittivity": {"light_polarised": "at θ = 51° from z and φ = 56° from x", "field": "at θ = 69° from z and φ = 31° from x", "refractive_index": 2.868, "r_pm_per_V": 10.8, "electrons_part_pm_per_V": 2.84, "ions_part_pm_per_V": 7.94, "clamped_permittivity_along_the_field": 13.5, "vibrations_that_give_most": [{"frequency_cm-1": 129, "part_pm_per_V": 3.65, "kinetic_energy": "51% on S, 28% on Sb and 15% on Al"}]}, "r_pm_per_V": {"r52": -5.84, "r63": -5.39, "r11": -5.29, "r62": -4.86, "r53": -4.44, "r23": -3.76, "r42": -3.19, "r41": -3.17, "r22": -2.47, "r33": -2.37, "r43": -2.03, "r61": 1.65, "r32": -1.64, "r21": -1.13, "r12": 1.02, "r13": -0.32, "r51": -0.18, "r31": -0.01}, "electrons_parts_pm_per_V": {"r52": -2.26, "r63": -2.4, "r11": -2.65, "r62": -1.01, "r53": -0.19, "r23": -0.72}, "ions_parts_pm_per_V": {"r52": -3.58, "r63": -2.98, "r11": -2.64, "r62": -3.84, "r53": -4.25, "r23": -3.04}, "refractive_indices_for_light_polarised": {"at θ = 60° from z and φ = −138° from x": 2.579, "at θ = 61° from z and φ = −29° from x": 2.611, "at θ = 44° from z and φ = 96° from x": 2.976}}, "structure": {"cell": {"a": 5.236, "b": 6.054, "c": 6.689, "alpha": 107.03, "beta": 114.08, "gamma": 91.05}, "sites": [["Ag", "1a", 0, 0, 0], ["Ag", "1a", 0.1955, 0.7366, 0.4715], ["Al", "1a", 0.7228, 0.2646, 0.52], ["Sb", "1a", 0.5446, 0.5144, 1.0092], ["S", "1a", 0.0645, 0.5931, 0.7588], ["S", "1a", 0.3604, 0.3904, 0.2597], ["S", "1a", 0.5554, 1.1181, 0.7234], ["S", "1a", 0.8178, 0.9659, 0.2942]], "relaxed_in": "r²SCAN", "starting_structure": "a calculated one from the Alexandria database"}, "ground_state": {"method": "r²SCAN", "program": "dft", "energy_above_hull_meV_per_atom": 92, "magnetic_order": "none"}, "notes_on_the_results": {"notes": ["The electrons' response keeps r²SCAN's own gap, which is about 1.4 eV on its k-mesh, though a mesh can miss the band edges. The cell is clamped, as above its acoustic resonances, so the part that a piezoelectric strain adds is left out.", "The product n³r is largest for about the same light and field as r.", "The remaining notes are on the crystal's structure and ground state.", "The crystal's relaxation moved far from the starting structure."]}, "run_times": {"this_property": ["r²SCAN DFPT Raman tensors and χ⁽²⁾ with their ground state (8 atoms, 80 k-points, 252-point k-mesh for the density and further k-points of its own for the field's response): 4.4 min on 16 vCPUs (Intel Xeon).", "r²SCAN DFPT Γ-point phonons, permittivity and Born charges with their ground state (8 atoms, 96 k-points, further k-points of its own for the field's response): 95 s on 16 vCPUs (Intel Xeon).", "Together these used 95 vCPU-minutes."]}}